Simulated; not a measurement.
{"formula": "Cu2ScInO4", "space_group": "P-3m1", "property": "relaxed structure and formation energy", "method": {"name": "r²SCAN", "program": "dft", "known_error": "On oxides and halides in our tests, it missed measured formation enthalpies by 0.07 eV per atom and volumes by 1% on average. Its competing phases and elements may have used any of our builds. Put on one zero, their energies agreed within 0.13 meV per atom in nine of ten, but about one magnetic run in fifty ended in another state."}, "notes": ["A learned potential took the relaxation's first steps, and DFT finished it. No distortion of lower symmetry was looked for, except any that an order of spins or orbitals brings, so the crystal may be unstable against one.", "The hull is built from a list of measured and predicted phases of these elements, in the same method. Most of those were relaxed by a learned potential and then loosely by DFT, which in a few left the potential's cell as it was.", "In our tests the cohesive energies of 22 transition metals missed by 0.4 eV per atom on average, and a compound carries its elements' errors in proportion.", "A label such as O1 counts that element's sites, in the structure's order.", "Our list of phases has no other structure of this formula, so none was compared.", "r²SCAN binds monovalent Cu in oxides too weakly against divalent Cu and the metal, by about 0.1 eV for each Cu atom in our test against measurement. So it makes Cu₂O unstable against CuO and Cu, though the real one is stable.", "r²SCAN puts Cu's and Ag's filled d levels too high, so such a compound's gap is typically 0.8 to 1.5 eV too narrow, and can close."], "structure": {"cell": {"a": 3.26, "c": 11.46}, "sites": [["Cu", "2d", "1/3", "2/3", 0.2455], ["Sc", "1a", 0, 0, 0], ["In", "1b", 0, 0, 0.5], ["O", "2d", "1/3", "2/3", 0.0871], ["O", "2d", "1/3", "2/3", 0.4056]], "relaxed_in": "r²SCAN", "before_relaxation": {"source": "a calculated one from the Open Quantum Materials Database", "space_group": "P-3m1", "cell": {"a": 3.237, "c": 11.542}, "sites": [["Cu", "2d", "1/3", "2/3", 0.2449], ["Sc", "1a", 0, 0, 0], ["In", "1b", 0, 0, 0.5], ["O", "2d", "1/3", "2/3", 0.0876], ["O", "2d", "1/3", "2/3", 0.4037]]}}, "values": {"formation_energy_eV_per_atom": -1.957, "energy_above_hull_meV_per_atom": 19, "cohesive_energy_eV_per_atom": 5.15, "band_gap_eV": 1.05, "gap_is_direct": false, "least_direct_gap_eV": 1.57, "density_g_per_cm3": 5.52, "volume_Å3_per_atom": 13.18, "magnetic_order": "none", "dimensions_of_bonding": 3, "is_polar": false, "nearest_neighbours_Å": {"Cu–O": 1.82, "Sc–O": 2.13, "In–O": 2.17}, "neighbours": {"Cu": "2 O at 1.82 and 1.83 Å (180° apart)", "Sc": "6 O at 2.13 Å [ScO₆ octahedron, angles 80 to 100°]", "In": "6 O at 2.17 Å [InO₆ octahedron, angles 83 to 97°]", "O1": "1 Cu at 1.82 Å and 3 Sc at 2.13 Å", "O2": "1 Cu at 1.83 Å and 3 In at 2.17 Å"}, "shortest_distances_of_other_pairs_Å": {"Cu–Cu": 3.26, "Sc–Sc": 3.26, "In–In": 3.26, "Cu–Sc": 3.39, "Cu–In": 3.47}, "lowest_mixture_of_other_formulas": [{"formula": "In2O3", "space_group": "Ia-3", "share_of_atoms": 0.312, "formation_energy_eV_per_atom": -1.851, "structure_is_from": "the Materials Project"}, {"formula": "Sc2O3", "space_group": "Ia-3", "share_of_atoms": 0.312, "formation_energy_eV_per_atom": -3.857, "structure_is_from": "the Materials Project"}, {"formula": "CuO", "space_group": "C2/c", "share_of_atoms": 0.25, "formation_energy_eV_per_atom": -0.771, "structure_is_from": "the Materials Project"}, {"formula": "Cu", "share_of_atoms": 0.125}], "energy_above_that_mixture_meV_per_atom": 19}, "notes_on_the_results": {"notes": ["Through its 6 O, Sc shares edges with 6 Sc. Through its 6 O, In shares edges with 6 In. That count leaves out Cu.", "The formation energy is relative to fcc Cu, hcp Sc (ferromagnetic in r²SCAN, unlike the real metal; the moments lower that metal by about 40 meV per Sc atom), tetragonal In and O₂ molecules.", "The relaxed crystal is itself among the listed phases, one from OQMD.", "No lower state came from starting with parallel or opposed spins.", "The band gap is indirect, from a point near k = (0.37, 0.27, 0.5) to Γ. The least direct gap lies at Γ. Here k is in the reciprocal axes of the conventional cell."]}, "run_times": {"relaxation_and_ground_state": ["The learned potential PET-MAD, first guess at the structure, which DFT may not use (8 atoms): 16 s on 4 vCPUs (AMD EPYC).", "r²SCAN single point, 4 runs (8 atoms): from 5 s (72 k-points, light settings) to 8 s (450 k-points) on 4 vCPUs (AMD EPYC), summing to 29 s.", "r²SCAN relaxation (8 atoms, 98 k-points, 5 steps): 7 s on 4 vCPUs (AMD EPYC).", "r²SCAN single point with band energies, 3 runs (8 atoms, 98 k-points): from 6 s (bands at 37 k-points) to 8 s (bands at 96 k-points) on 4 vCPUs (AMD EPYC), summing to 20 s.", "Together these used 4.8 vCPU-minutes."]}}